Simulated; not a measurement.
{"film": "amorphous InGaZnO₄", "defect": "one added H", "method": "Plane-wave PAW DFT in VASP 6.6.1, with the potentials In_d, Ga_d_GW, Zn, O and H, at 450 eV, in a periodic amorphous cell of about 72 metal atoms, made self-consistent at the one k-point (¼, ¼, ¼). Each run begins with a rough one in PBEsol, which in a charged cell gives a BRMIX warning, as it starts from neutral atoms. Every run is a single point at a structure that r²SCAN relaxed in our DFT code, in a cell that a learned potential had quenched. A defect's structure is a minimum from a search about one site. It needn't be the lowest there, nor its charge the stable one. The cell has one defect for about 100 O, and a uniform background cancels any charge. Its O are matched to the perfect film's by the least movement, which also names any vacant site, and a distance from the defect is from the nearest of that site and its H. The O K edge is the absorption of X-rays by one O's 1s electron, in the dipole approximation, as the mean of three polarisations. The cell is made self-consistent, without spin, with a whole 1s electron or half of one taken from that O and from the cell, in the meta-GGA r²SCAN or LAK. With that density held, the empty levels are found at four special k-points. A line's energy is its level, plus the cost in total energy of the whole hole in the same functional, plus one constant for each method, which puts crystalline ZnO's highest peak at 537.6 eV, the median of seven published spectra, which span 1.1 eV. Lines are Gaussians, 1 eV wide at half height, and there are no vibrations or excitations of a second electron. Everything is for 528 to 548 eV. The edge is where the cross-section first reaches 0.25 Mb, the mean energy is weighted by it, and a peak is a maximum that stands out by 3% of the highest. An initial-state shift is the depth of r²SCAN's 1s level with no hole, less the mean in the perfect cell. For that, the levels of the half of the atoms that lie furthest from the defect are aligned with the perfect cell's. The O is the hydroxyl's, or at a vacancy the one within 4 Å whose level the vacancy changes most, up or down. It's compared with the O at the same site of the perfect film. A film's spectrum would be the mean over all its O. The initial-state shifts aren't corrected for the charged defect's periodic images or background. In, Ga and Zn count as bonded to O within 2.65, 2.35 and 2.5 Å, and to H within 2.45, 2.2 and 2.25, and H to O within 1.3.", "film's_making": "The film is modelled by 8 cubic, periodic and stoichiometric cells of 168 atoms, with no surface and no hydrogen of their own. A learned potential cooled each from a melt, at 10 K/ps from 1,900 to 700 K, at no pressure. r²SCAN relaxed the cells to zero pressure, though a cube keeps a shear stress of about 1 GPa, and aged them: it put a vacancy (neutral, and +2) or a proton at each O, or a hydride beside each metal atom, relaxed, undid that and relaxed again, and kept any form that was over 0.04 eV lower with no O–O or metal–metal bond. A wider search can still find lower ones. A sputtered or ALD film isn't made so, and its structure may differ.", "known_errors": "At three sites in r²SCAN with a whole hole, a 3×3×3 mesh in place of the four k-points changed the cross-section by 1% on average, and moved the edge and peaks by at most 0.1 eV, though a faint peak can come or go. No larger cell was tried, and no second code has repeated a spectrum.", "lab_check": "Six measured peaks of crystalline β-Ga₂O₃, In₂O₃ and Mg(OH)₂ were compared with our nearest ones. On the scale that we had fixed beforehand, from the highest peaks of ZnO and MgO, r²SCAN's with a whole hole were 1.0 eV off on average, or 30% of the peaks' spacing, which misses our bar of 15%. That matched different peaks of MgO, so after seeing the spectra we set the scale here on ZnO alone. On it the miss is 0.5 eV (15%) with a whole hole in either functional, which is no fresh test. Half a hole does as well on the oxides, but gives no separate first peak in the hydroxide. The heights weren't checked, and we found no measured spectrum of a film like these or of a defect.", "series": "O K edges: added H atoms in amorphous InGaZnO₄", "cell": {"name": "cell 8, site 101", "atoms_with_no_defect": "In24 Ga24 Zn24 O96", "side_Å": 12.92, "film's_density_g/cm³": 5.84}, "charge": "+1", "hydrogen_is": "a hydroxyl", "atoms_within_4_Å_of_the_defect_or_described_below,_by_their_numbers_in_this_cell,_xyz_in_Å": "H 168: 0.00 0.00 0.00; O 101: -0.96 0.18 0.18; O 150: 1.55 -0.81 0.32; Zn 69: -1.07 -1.20 1.71; Ga 40: -2.00 -0.17 -1.34; Zn 59: -0.79 2.68 0.15; O 115: -0.82 -2.86 0.53; In 21: 1.12 -2.79 -0.43; O 80: -1.00 -0.11 -2.88; O 143: -0.29 2.58 -1.67; Ga 46: 3.03 -0.16 -0.55; O 116: 0.46 2.67 1.67; Zn 67: 2.09 -0.93 2.27; O 133: -1.29 0.32 3.14; O 96: 0.46 -1.59 3.10; Zn 62: 0.21 1.54 3.22; O 147: 0.56 -2.51 -2.51; O 74: -2.89 1.39 -1.67; Zn 48: 2.44 2.25 1.68; O 117: 3.42 1.50 0.18; O 119: -3.18 -1.61 -1.38; O 162: 3.05 -0.24 -2.41; O 131: 2.26 0.90 3.12; O 83: -2.95 -2.02 1.71", "about_this_form": ["This form is a minimum in r²SCAN, but not in HSE06. Relaxing it in HSE06 in our DFT code led to another structure, with a move of 0.6 Å and a formation energy about 0.1 eV lower. All values here, HSE06's included, are at r²SCAN's structure.", "A wider search in r²SCAN has since found a lower form at this site and charge.", "The perfect film here is a lower form of the cell, to which the search for this defect led.", "The film doesn't go back once this defect is undone, so its changes include a lasting rearrangement."], "O": "atom 101", "is": "a hydroxyl's O", "neighbours_(and_how_many_O_each_metal_has)": "Ga at 1.88 Å (4 O), Zn at 2.06 Å (5 O); H at 0.992 Å", "from_the_defect_Å": 0.99, "in_the_perfect_film": "Ga at 1.82 Å (4 O), Zn at 1.96 Å (5 O), Zn at 1.98 Å (4 O)", "moved_from_there_Å": 0.53, "initial-state_shift_in_r²SCAN_eV": 1.09, "of_which_the_change_from_the_perfect_film_eV": 1.56, "absorption_in_the_perfect_film": {"cross-section_in_Mb_at_every_0.5_eV_from_528_eV": {"r²SCAN, whole hole": "0.00 0.00 0.00 0.00 0.01 0.03 0.09 0.19 0.32 0.50 0.78 0.91 0.82 0.77 0.81 0.84 0.81 0.76 0.76 0.79 0.78 0.79 0.72 0.60 0.53 0.48 0.45 0.43 0.46 0.47 0.41 0.36 0.35 0.34 0.33 0.33 0.33 0.32 0.31 0.32 0.33", "r²SCAN, half a hole": "0.00 0.00 0.00 0.01 0.02 0.06 0.12 0.18 0.27 0.42 0.63 0.79 0.84 0.87 0.92 0.93 0.88 0.82 0.79 0.83 1.00 1.07 0.97 0.84 0.72 0.62 0.58 0.58 0.61 0.57 0.50 0.48 0.45 0.42 0.41 0.41 0.38 0.36 0.36 0.36 0.36", "LAK, whole hole": "0.00 0.00 0.00 0.00 0.01 0.04 0.11 0.21 0.36 0.57 0.84 0.90 0.78 0.74 0.79 0.81 0.77 0.72 0.76 0.79 0.77 0.76 0.68 0.56 0.49 0.45 0.42 0.41 0.44 0.45 0.40 0.36 0.36 0.33 0.31 0.31 0.32 0.32 0.31 0.32 0.32"}, "peaks_in_eV_(and_Mb)": {"r²SCAN, whole hole": "533.5 (0.91), 535.4 (0.84), 538.4 (0.80), 542.3 (0.47)", "r²SCAN, half a hole": "535.3 (0.93), 538.4 (1.07), 542.0 (0.61)", "LAK, whole hole": "533.3 (0.92), 535.4 (0.81), 537.4 (0.80), 542.3 (0.46)"}, "edge_eV": {"r²SCAN, whole hole": 531.74, "r²SCAN, half a hole": 531.92, "LAK, whole hole": 531.63}, "mean_energy_eV": {"r²SCAN, whole hole": 538.43, "r²SCAN, half a hole": 538.79, "LAK, whole hole": 538.34}}, "absorption_with_the_defect": {"cross-section_in_Mb_at_every_0.5_eV_from_528_eV": {"r²SCAN, whole hole": "0.00 0.00 0.00 0.00 0.00 0.00 0.00 0.00 0.01 0.03 0.09 0.18 0.33 0.59 0.90 0.92 0.79 0.84 1.19 1.43 1.25 1.04 1.11 1.16 0.98 0.87 0.76 0.59 0.51 0.46 0.40 0.38 0.37 0.35 0.32 0.31 0.29 0.27 0.26 0.26 0.27", "r²SCAN, half a hole": "0.00 0.00 0.00 0.00 0.00 0.00 0.00 0.00 0.01 0.04 0.09 0.15 0.24 0.45 0.77 0.86 0.69 0.66 0.85 1.04 0.98 0.84 0.96 1.24 1.42 1.47 1.31 1.08 0.89 0.70 0.59 0.58 0.56 0.51 0.47 0.42 0.37 0.33 0.31 0.30 0.32", "LAK, whole hole": "0.00 0.00 0.00 0.00 0.00 0.00 0.00 0.00 0.01 0.03 0.09 0.18 0.34 0.61 0.93 0.93 0.81 0.88 1.19 1.34 1.12 0.95 1.08 1.15 0.97 0.85 0.75 0.59 0.50 0.46 0.40 0.37 0.35 0.34 0.33 0.31 0.30 0.27 0.26 0.26 0.26"}, "peaks_in_eV_(and_Mb)": {"r²SCAN, whole hole": "535.2 (0.95), 537.5 (1.43), 539.3 (1.17)", "r²SCAN, half a hole": "535.3 (0.88), 537.6 (1.05), 540.4 (1.47)", "LAK, whole hole": "535.2 (0.97), 537.4 (1.35), 539.3 (1.16)"}, "edge_eV": {"r²SCAN, whole hole": 533.76, "r²SCAN, half a hole": 534.02, "LAK, whole hole": 533.74}, "mean_energy_eV": {"r²SCAN, whole hole": 539.32, "r²SCAN, half a hole": 540.07, "LAK, whole hole": 539.29}}, "change_from_the_perfect_film_eV": {"edge": {"r²SCAN, whole hole": 2.02, "r²SCAN, half a hole": 2.1, "LAK, whole hole": 2.11}, "mean energy": {"r²SCAN, whole hole": 0.89, "r²SCAN, half a hole": 1.28, "LAK, whole hole": 0.95}}, "run_times": ["r²SCAN ground state, with core levels and field gradients, in VASP, 2 runs (168 to 169 atoms): 638 to 870 s each on 16 vCPUs (AMD EPYC).", "r²SCAN single point with a core hole, and its absorption at that density, in VASP, 2 runs (168 to 169 atoms): 1,875 to 2,885 s each on 16 vCPUs (AMD EPYC).", "r²SCAN single point with half a core hole, and its absorption at that density, in VASP, 2 runs (168 to 169 atoms): 1,786 to 2,750 s each on 16 vCPUs (AMD EPYC, Intel Xeon).", "LAK single point with a core hole, and its absorption at that density, in VASP, 2 runs (168 to 169 atoms): 1,619 to 2,249 s each on 16 vCPUs (AMD EPYC).", "LAK ground state, with core levels and field gradients, in VASP, 2 runs (168 to 169 atoms): 734 to 778 s each on 16 vCPUs (AMD EPYC)."]}